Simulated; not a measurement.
{"formula": "SiAsS3", "space_group": "C2/m", "property": "quasiparticle band gap", "method": {"name": "G₀W₀ from r²SCAN, without phonons or spin–orbit coupling, but for the values that name the coupling", "program": "dft", "known_error": "In our tests on 44 semiconductors without heavy atoms, none an oxide, G₀W₀ from r²SCAN missed the measured band gap by 0.15 eV on average, and was more often too wide."}, "notes": ["For the gap with spin–orbit coupling, each band edge is moved as the coupling moves it in r²SCAN.", "The DFT code gives the quasiparticle levels, and our own scripts extrapolate them in plane waves and k-points and interpolate them onto a denser mesh of k-points.", "Coordinates of k are in the reciprocal axes of the conventional cell."], "caution": "Some of these results are doubtful; see the notes after them.", "values": {"band_gap_eV": 2.65, "gap_type": "indirect, but nearly direct", "valence_top_at": "near k = (0.04, 0.09, 0.49)", "conduction_bottom_at": "zone-boundary point k = (0, 0, 0.5)", "least_direct_gap_eV": 2.68, "least_direct_gap_at": "near k = (0, 0.09, 0.5)", "numerical_error_eV": 0.06, "quasiparticle_weight_at_valence_top": 0.76, "quasiparticle_weight_at_conduction_bottom": 0.78, "gap_between_the_same_states_in_r²SCAN_eV": 1.95, "gap_between_the_same_states_with_bare_exchange_eV": 7.5, "band_gap_with_spin_orbit_eV": 2.6, "valence_top_with_spin_orbit_at": "near k = (0.01, 0.09, −0.49)", "least_direct_gap_with_spin_orbit_eV": 2.65}, "structure": {"cell": {"a": 13.518, "b": 3.459, "c": 9.608, "beta": 96.92}, "sites": [["Si", "4i", 0.0934, 0, 0.3086], ["As", "4i", 0.4088, 0, 0.0438], ["S", "4i", 0.0616, 0, 0.7626], ["S", "4i", 0.1726, 0, 0.1316], ["S", "4i", 0.3669, 0, 0.5594]], "relaxed_in": "r²SCAN+rVV10", "starting_structure": "a calculated one from the Alexandria database"}, "ground_state": {"method": "r²SCAN+rVV10", "program": "dft", "energy_above_hull_meV_per_atom": 97, "band_gap_eV": 1.93, "magnetic_order": "none"}, "notes_on_the_results": {"notes": ["Those differ slightly, which adds to the error of any difference between the runs, and can by itself fail a check.", "G₀W₀ starts from r²SCAN without rVV10, whose gap on this structure is 1.95 eV.", "At their nearest, the two edges' k-points lie 0.17 Å⁻¹ apart.", "On 25 k-points, with the screening and the empty bands cut off at 100 eV, G₀W₀'s gap is an unconverged 2.56 eV. Extrapolating the mesh, from 10 and 25 points, changes that by +0.01 eV. Extrapolating the basis, by runs with harder PAW files and cutoffs of up to 260 eV on a coarser mesh, and by a remainder that is fitted to higher cutoffs in small cells, changes it by +0.09 eV. An edge lies between the mesh's points, where the correction is interpolated. The numerical error is about ±0.06 eV, mostly from the basis."]}, "run_times": {"this_property": ["G₀W₀@r²SCAN quasiparticle energies with their ground state, 3 runs (10 atoms, 543 bands, 100 eV screening cutoff): from 8 s (3 k-points) to 23 s (25 k-points) on 4 vCPUs (AMD EPYC), summing to 49 s.", "G₀W₀@r²SCAN quasiparticle energies with their ground state, 2 runs (10 atoms, 3 k-points): 35 s (582 bands, 105 eV screening cutoff) and 2.0 min (1,110 bands, 165 eV screening cutoff) on 4 vCPUs (AMD EPYC).", "G₀W₀@r²SCAN quasiparticle energies with their ground state (10 atoms, 3 k-points, 2,160 bands, 260 eV screening cutoff): 2.5 min on 16 vCPUs (AMD EPYC).", "r²SCAN+rVV10 single point with band energies, 2 runs (10 atoms, 60 k-points): 7 s (bands at 3 k-points) and 10 s (bands at 9 k-points) on 4 vCPUs (AMD EPYC).", "r²SCAN single point, 2 runs (10 atoms): 8 s (60 k-points) and 20 s (180 k-points) on 4 vCPUs.", "r²SCAN single point with band energies (10 atoms, 60 k-points, bands at 89 k-points): 7 s on 16 vCPUs (AMD EPYC).", "r²SCAN single point with band energies, 3 runs (10 atoms, 60 k-points): from 10 s (bands at 30 k-points) to 18 s (bands at 59 k-points) on 4 vCPUs, summing to 39 s.", "r²SCAN+SOC single point with band energies (10 atoms, 60 k-points, with a search for the band edges over many further k-points): 21 s on 16 vCPUs (AMD EPYC).", "r²SCAN single point with band energies (10 atoms, 60 k-points, bands at 3 k-points): 7 s on 4 vCPUs (AMD EPYC).", "Together these used 66 vCPU-minutes."]}}